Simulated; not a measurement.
{"film": "amorphous In–Ga–Zn oxide (In:Ga:Zn = 2:1:3)", "defect": "one added H", "method": "Plane-wave PAW DFT in VASP 6.6.1, with the potentials In_d, Ga_d_GW, Zn, O and H, at 450 eV, in a periodic amorphous cell of about 72 metal atoms, made self-consistent at the one k-point (¼, ¼, ¼). Each run begins with a rough one in PBEsol, which in a charged cell gives a BRMIX warning, as it starts from neutral atoms. Every run is a single point at a structure that r²SCAN relaxed in our DFT code, in a cell that a learned potential had quenched. A defect's structure is a minimum from a search about one site. It needn't be the lowest there, nor its charge the stable one. The cell has one defect for about 100 O, and a uniform background cancels any charge. Its O are matched to the perfect film's by the least movement, which also names any vacant site, and a distance from the defect is from the nearest of that site and its H. The O K edge is the absorption of X-rays by one O's 1s electron, in the dipole approximation, as the mean of three polarisations. The cell is made self-consistent, without spin, with a whole 1s electron or half of one taken from that O and from the cell, in the meta-GGA r²SCAN or LAK. With that density held, the empty levels are found at four special k-points. A line's energy is its level, plus the cost in total energy of the whole hole in the same functional, plus one constant for each method, which puts crystalline ZnO's highest peak at 537.6 eV, the median of seven published spectra, which span 1.1 eV. Lines are Gaussians, 1 eV wide at half height, and there are no vibrations or excitations of a second electron. Everything is for 528 to 548 eV. The edge is where the cross-section first reaches 0.25 Mb, the mean energy is weighted by it, and a peak is a maximum that stands out by 3% of the highest. An initial-state shift is the depth of r²SCAN's 1s level with no hole, less the mean in the perfect cell. For that, the levels of the half of the atoms that lie furthest from the defect are aligned with the perfect cell's. The O is the hydroxyl's, or at a vacancy the one within 4 Å whose level the vacancy changes most, up or down. It's compared with the O at the same site of the perfect film. A film's spectrum would be the mean over all its O. The initial-state shifts aren't corrected for the charged defect's periodic images or background. In, Ga and Zn count as bonded to O within 2.65, 2.35 and 2.5 Å, and to H within 2.45, 2.2 and 2.25, and H to O within 1.3.", "film's_making": "The film is modelled by 7 cubic, periodic and stoichiometric cells of 162 atoms, with no surface and no hydrogen of their own. A learned potential cooled each from a melt, at 10 K/ps from 1,900 to 700 K, at no pressure. 3 more of this film's cells were dropped for beginning to crystallise. r²SCAN relaxed the cells to zero pressure, though a cube keeps a shear stress of about 1 GPa, and aged them: it put a vacancy (neutral, and +2) or a proton at each O, or a hydride beside each metal atom, relaxed, undid that and relaxed again, and kept any form that was over 0.04 eV lower with no O–O or metal–metal bond. A wider search can still find lower ones. A sputtered or ALD film isn't made so, and its structure may differ.", "known_errors": "At three sites in r²SCAN with a whole hole, a 3×3×3 mesh in place of the four k-points changed the cross-section by 1% on average, and moved the edge and peaks by at most 0.1 eV, though a faint peak can come or go. No larger cell was tried, and no second code has repeated a spectrum.", "lab_check": "Six measured peaks of crystalline β-Ga₂O₃, In₂O₃ and Mg(OH)₂ were compared with our nearest ones. On the scale that we had fixed beforehand, from the highest peaks of ZnO and MgO, r²SCAN's with a whole hole were 1.0 eV off on average, or 30% of the peaks' spacing, which misses our bar of 15%. That matched different peaks of MgO, so after seeing the spectra we set the scale here on ZnO alone. On it the miss is 0.5 eV (15%) with a whole hole in either functional, which is no fresh test. Half a hole does as well on the oxides, but gives no separate first peak in the hydroxide. The heights weren't checked, and we found no measured spectrum of a film like these or of a defect.", "series": "O K edges: added H atoms in amorphous In–Ga–Zn oxide (In:Ga:Zn = 2:1:3)", "cell": {"name": "cell 7, site 161", "atoms_with_no_defect": "In24 Ga12 Zn36 O90", "side_Å": 12.76, "film's_density_g/cm³": 6.06}, "charge": "+1", "hydrogen_is": "a hydroxyl", "atoms_within_4_Å_of_the_defect_or_described_below,_by_their_numbers_in_this_cell,_xyz_in_Å": "H 162: 0.00 0.00 0.00; O 94: 0.44 -0.63 -0.63; O 150: -0.52 1.13 1.26; Zn 43: -0.48 -0.48 -2.41; Zn 63: -1.39 -0.56 2.00; Zn 44: -0.08 -2.56 -0.22; In 11: 2.68 0.03 0.14; O 96: 2.01 2.18 0.38; O 75: -0.86 -2.49 1.57; O 161: 2.18 -0.23 2.19; O 103: -2.50 -0.37 -1.83; In 20: 0.18 3.18 0.12; In 9: 1.32 1.68 2.44; Zn 36: -1.75 1.98 -2.22; O 113: -0.13 3.08 -1.92; O 97: -3.09 0.57 1.90; O 137: -0.74 1.10 -3.53; O 121: 3.25 -1.95 -0.01; O 111: 3.29 0.51 -1.81; In 21: -3.85 0.53 -0.09; In 0: -2.07 2.42 2.23; O 112: -1.83 -3.33 -1.02; Ga 30: -3.10 -2.08 -1.36", "about_this_form": ["The film doesn't go back once this defect is undone, so its changes include a lasting rearrangement."], "O": "atom 94", "is": "a hydroxyl's O", "neighbours_(and_how_many_O_each_metal_has)": "Zn at 2.00 Å (4 O), Zn at 2.04 Å (4 O), In at 2.46 Å (6 O); H at 0.995 Å", "from_the_defect_Å": 1.0, "in_the_perfect_film": "Zn at 1.92 Å (4 O), Zn at 1.95 Å (4 O), In at 2.23 Å (6 O), Zn at 2.37 Å (5 O)", "moved_from_there_Å": 0.14, "initial-state_shift_in_r²SCAN_eV": 1.13, "of_which_the_change_from_the_perfect_film_eV": 1.28, "absorption_in_the_perfect_film": {"cross-section_in_Mb_at_every_0.5_eV_from_528_eV": {"r²SCAN, whole hole": "0.00 0.00 0.00 0.00 0.01 0.03 0.10 0.21 0.39 0.65 0.92 1.09 1.12 0.98 0.81 0.72 0.69 0.67 0.69 0.70 0.66 0.62 0.63 0.58 0.54 0.51 0.47 0.41 0.37 0.37 0.35 0.32 0.28 0.24 0.27 0.30 0.31 0.32 0.30 0.31 0.32", "r²SCAN, half a hole": "0.00 0.00 0.00 0.01 0.03 0.07 0.15 0.25 0.40 0.59 0.82 1.05 1.14 1.04 0.96 0.92 0.85 0.84 0.91 0.91 0.82 0.81 0.79 0.76 0.72 0.67 0.60 0.51 0.48 0.46 0.42 0.36 0.31 0.32 0.35 0.36 0.35 0.34 0.35 0.35 0.33", "LAK, whole hole": "0.00 0.00 0.00 0.00 0.01 0.04 0.12 0.24 0.43 0.69 0.95 1.10 1.09 0.92 0.77 0.71 0.67 0.64 0.65 0.67 0.64 0.61 0.61 0.56 0.52 0.49 0.45 0.39 0.36 0.36 0.34 0.31 0.27 0.24 0.28 0.30 0.30 0.30 0.29 0.30 0.31"}, "peaks_in_eV_(and_Mb)": {"r²SCAN, whole hole": "533.8 (1.13), 537.4 (0.70)", "r²SCAN, half a hole": "533.9 (1.14), 537.2 (0.93)", "LAK, whole hole": "533.7 (1.11), 537.4 (0.67)"}, "edge_eV": {"r²SCAN, whole hole": 531.61, "r²SCAN, half a hole": 531.49, "LAK, whole hole": 531.52}, "mean_energy_eV": {"r²SCAN, whole hole": 538.02, "r²SCAN, half a hole": 538.22, "LAK, whole hole": 537.94}}, "absorption_with_the_defect": {"cross-section_in_Mb_at_every_0.5_eV_from_528_eV": {"r²SCAN, whole hole": "0.00 0.00 0.00 0.00 0.00 0.00 0.00 0.00 0.01 0.05 0.12 0.26 0.46 0.71 0.90 1.02 1.05 0.96 0.93 0.97 1.01 1.12 1.29 1.25 1.00 0.77 0.55 0.44 0.40 0.39 0.37 0.35 0.34 0.33 0.31 0.31 0.30 0.30 0.31 0.32 0.34", "r²SCAN, half a hole": "0.00 0.00 0.00 0.00 0.00 0.00 0.00 0.01 0.03 0.08 0.15 0.26 0.41 0.57 0.74 0.89 0.93 0.94 0.92 0.87 0.85 0.89 0.98 1.10 1.29 1.43 1.25 0.92 0.70 0.60 0.53 0.50 0.47 0.43 0.42 0.40 0.38 0.38 0.38 0.39 0.39", "LAK, whole hole": "0.00 0.00 0.00 0.00 0.00 0.00 0.00 0.00 0.01 0.04 0.11 0.24 0.44 0.70 0.91 1.04 1.07 0.99 0.96 0.97 0.99 1.13 1.27 1.20 0.95 0.73 0.54 0.42 0.39 0.38 0.37 0.35 0.34 0.33 0.31 0.31 0.30 0.29 0.31 0.32 0.33"}, "peaks_in_eV_(and_Mb)": {"r²SCAN, whole hole": "535.8 (1.05), 539.2 (1.31)", "r²SCAN, half a hole": "536.6 (0.94), 540.5 (1.43)", "LAK, whole hole": "535.8 (1.07), 539.1 (1.28)"}, "edge_eV": {"r²SCAN, whole hole": 533.48, "r²SCAN, half a hole": 533.46, "LAK, whole hole": 533.53}, "mean_energy_eV": {"r²SCAN, whole hole": 539.19, "r²SCAN, half a hole": 539.83, "LAK, whole hole": 539.17}}, "change_from_the_perfect_film_eV": {"edge": {"r²SCAN, whole hole": 1.87, "r²SCAN, half a hole": 1.97, "LAK, whole hole": 2.01}, "mean energy": {"r²SCAN, whole hole": 1.17, "r²SCAN, half a hole": 1.61, "LAK, whole hole": 1.23}}, "run_times": ["r²SCAN ground state, with core levels and field gradients, in VASP, 2 runs (162 to 163 atoms): 465 to 553 s each on 16 vCPUs (Intel Xeon).", "r²SCAN single point with a core hole, and its absorption at that density, in VASP, 2 runs (162 to 163 atoms): 1,688 to 1,993 s each on 16 vCPUs (AMD EPYC).", "r²SCAN single point with half a core hole, and its absorption at that density, in VASP, 2 runs (162 to 163 atoms): 2,030 to 2,050 s each on 16 vCPUs (AMD EPYC).", "LAK single point with a core hole, and its absorption at that density, in VASP, 2 runs (162 to 163 atoms): 2,320 to 2,344 s each on 16 vCPUs (AMD EPYC, Intel Xeon).", "LAK ground state, with core levels and field gradients, in VASP, 2 runs (162 to 163 atoms): 490 to 786 s each on 16 vCPUs (AMD EPYC, Intel Xeon)."]}